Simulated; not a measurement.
{"formula": "Hf3Cu4Si4", "space_group": "Immm", "property": "surface energy and work function", "of": {"face": "(0 0 1)", "terminations": ["Hf, with 2 Cu at 0.60 Å beneath it as cut", "HfSi2, with Hf at 1.61 Å beneath it as cut"]}, "method": {"name": "r²SCAN on a slab", "program": "dft", "known_error": "In our r²SCAN tests, work functions were 0.2 eV too low on average and up to 0.7 (37 faces of 16 crystals), and five elements' mean surface energies within 21% of measurement; compounds' are untested."}, "notes": ["The surface stress is rough: in our test on one face of a metal, it went from 0.8 to 1.9 N/m with the mesh and the thickness.", "The cut breaks 20.3 Hf–Si (2.79 to 2.80 Å), 16.2 Hf–Cu (3.19 Å), 12.2 Hf–Hf (3.21 to 3.55 Å) and 8.1 Cu–Si (2.32 Å) bonds per nm², for the two new faces together.", "The slab's two sides differ, so its energy and stress are their means, and any pair of numbers is in the order of the terminations.", "The slab is bare and stoichiometric. A learned potential (PET-OMat) chose its cut and starting positions, from which r²SCAN relaxed it, with its middle held. A reconstruction may have been missed, and no other thickness was tried.", "The values leave out spin–orbit coupling."], "structure": {"cell": {"a": 3.896, "b": 6.33, "c": 12.944}, "sites": [["Hf", "2a", 0, 0, 0], ["Hf", "4j", 0.5, 0, 0.3758], ["Cu", "8l", 0, 0.3069, 0.3297], ["Si", "4h", 0, 0.1919, 0.5], ["Si", "4i", 0, 0, 0.2155]], "relaxed_in": "r²SCAN", "starting_structure": "a calculated one from the Materials Project", "slab": {"atoms": 22, "thickness_A": 12.9, "surface_cell": {"a": 3.9, "b": 6.33, "gamma": 90.0}}}, "values": {"mean_surface_energy_J_per_m2": 1.89, "work_function_eV": [3.89, 4.51], "mean_tensile_surface_stress_averaged_over_directions_N_per_m": 2.3, "outer_atoms_move_out_from_slab_middle_A": [{"Hf": -0.17}, {"Hf": -0.17, "Si": 0.06}]}, "ground_state": {"method": "r²SCAN", "program": "dft", "energy_above_hull_meV_per_atom": 2, "magnetic_order": "none"}, "notes_on_the_results": {"notes": ["Another cut of this face gives 1.95 J/m², as the mean of its two sides."]}, "run_times": {"this_property": ["The learned potential PET-OMat, first guess at the structure, which DFT may not use (11 atoms): 9 s on 4 vCPUs (AMD EPYC).", "The learned potential PET-OMat, screening and relaxations of candidate slabs, 3 runs (at most 112 atoms): from 43 s (1 face) to 5.1 min (13 faces) on 16 vCPUs (AMD EPYC), summing to 7.3 min.", "r²SCAN relaxation in a fixed cell, 4 runs (cell with vacuum): from 34 s (22 atoms, 60 k-points, 5 steps) to 99 s (55 atoms, 20 k-points, 6 steps) on 16 vCPUs (AMD EPYC), summing to 4.6 min.", "r²SCAN single point, 8 runs: from 35 s (22 atoms, 126 k-points, cell with vacuum) to 2.1 min (55 atoms, 48 k-points, cell with vacuum) on 16 vCPUs (AMD EPYC), summing to 11 min.", "Together these used 6.0 vCPU-hours.", "These runs were for 4 cuts of its faces together."]}}